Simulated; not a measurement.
{"formula": "Mg3In6Sn2", "space_group": "P1", "property": "Mössbauer parameters", "of": {"nucleus": "119Sn"}, "method": {"name": "r²SCAN", "program": "dft", "known_error": "In our tests its isomer shifts missed 27 measured ones by 0.12 mm/s on average, and its splittings were typically a quarter off, and too large for tin(II)."}, "notes": ["The parameters are for atoms at rest. Velocities are for the γ ray of 23.87 keV. The splitting has the sign of eQVzz, for the excited level's tabulated quadrupole moment Q of −132 mb (Stone, IAEA, INDC(NDS)-0833, 2021). A site's number counts its element's sites in the structure's order.", "The isomer shift is against CaSnO₃ or SnO₂, from the density at the nucleus by a straight line that is fitted to the measured shifts of 27 sites. How well it ranks similar crystals hasn't been tested.", "Spin–orbit coupling is left out, which can move the gradients at and beside In and Sn. In our tests it moved some heavy elements' by next to nothing, and Bi's in Bi₂Se₃ by over half.", "The remaining notes are on the crystal's structure and ground state.", "r²SCAN puts grey tin, the reference for Sn, about 0.1 eV per atom too far below white tin, the metal (against the real difference in Mehl et al., arXiv:2010.07168). So a metal's formation energy can be about 0.1 eV too high for each Sn atom, as our fit to measured intermetallics also finds, with a wide scatter. That changes its energy above the hull only where elemental Sn is a competing phase."], "caution": "The crystal's structure or ground state is in some doubt; see the notes after the results.", "structure": {"cell": {"a": 6.214, "b": 7.001, "c": 8.249, "alpha": 84.05, "beta": 108.17, "gamma": 125.09}, "sites": [["Mg", "1a", 0, 0, 0], ["Mg", "1a", 0.1871, 0.1793, 0.6742], ["Mg", "1a", 0.8015, 0.842, 0.3212], ["In", "1a", 0.2774, 0.8141, 0.6077], ["In", "1a", 0.306, 0.333, 0.3333], ["In", "1a", 0.5557, 0.474, 0.0187], ["In", "1a", 0.686, 0.677, 0.6646], ["In", "1a", 0.7579, 0.2495, 0.4114], ["In", "1a", 0.9706, 0.4196, 0.8346], ["Sn", "1a", 0.1781, 0.6982, 0.2321], ["Sn", "1a", 0.5103, 0.0083, -0.0137]], "relaxed_in": "r²SCAN", "starting_structure": "a calculated one from the Alexandria database"}, "values": {"sites": {"Sn1": {"isomer_shift_mm_per_s": 2.54, "quadrupole_splitting_mm_per_s": 0.52, "Vzz_1e21_V_per_m2": -6.07, "asymmetry": 0.46, "Vzz_axis": "towards a neighbouring In"}, "Sn2": {"isomer_shift_mm_per_s": 2.51, "quadrupole_splitting_mm_per_s": 0.83, "Vzz_1e21_V_per_m2": -9.88, "asymmetry": 0.25, "Vzz_axis": "towards a neighbouring Mg"}}, "mean_isomer_shift_mm_per_s": 2.52}, "ground_state": {"method": "r²SCAN", "program": "dft", "energy_above_hull_meV_per_atom": 92, "magnetic_order": "none"}, "notes_on_the_results": {"notes": ["At Sn1, a coarser mesh of k-points changes the quadrupole splitting by 0.03 mm/s.", "By Löwdin's projections, Sn1's valence shell holds 1.55 s and 2.68 p electrons, of which the p orbital along the axis of Vzz holds 0.99 electrons, and the two across it 0.84 each on average; Sn2's valence shell holds 1.59 s and 2.80 p electrons, of which the p orbital along the axis of Vzz holds 1.13 electrons, and the two across it 0.83 each on average. These counts move charge from anions to cations, so they compare only between sites with like neighbours, and to about 0.03 electron. In our tests such counts followed large changes of a gradient, but not always those of about 10%. In a few test crystals an s electron was worth about +3.6 mm/s of shift, and a p electron −0.4.", "The remaining notes are on the crystal's structure and ground state.", "The crystal's relaxation moved far from the starting structure."]}, "run_times": {"this_property": ["r²SCAN single point with electric field gradients, 2 runs (11 atoms): 32 s (320 k-points) and 55 s (720 k-points) on 16 vCPUs (AMD EPYC).", "r²SCAN single point (11 atoms, 384 k-points): 44 s on 16 vCPUs (AMD EPYC).", "Together these used 35 vCPU-minutes."]}}